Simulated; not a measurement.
{"material": "amorphous SiO₂/largely crystalline HfO₂ with an oxide layer of Pr, at 3.6×10¹⁴ cations/cm²", "family": "thinner and thicker dipole layers between amorphous silica and largely crystalline hafnia", "design": {"dopant": "Pr", "codopant": null, "share": 50, "cations": 4}, "added_cations_1e14_per_cm2": {"Pr": 3.63}, "method": "Learned potentials made this structure. NEP89 quenched the two films, and PET-MAD relaxed them, and then, with every mass set to 25 u, melted the middle of the stack at 5000 K, held it at 3200 K for 4.5 ps, cooled it to 1400 K in 9 ps and then to 100 K, and relaxed it. r²SCAN in our DFT code at 500 eV (PAW, Γ point, dipole correction) then relaxed it for up to 12 steps, towards 0.12 eV/Å. Atoms tagged 0 stayed where the potentials put them, and those tagged 2 moved as one body. The undoped stacks' and crystalline oxides' values were calculated beforehand in our DFT code, with the same PAW files. A threshold shift is the vacuum step of a blank, which is the same stack with a layer of HfO₂, less this stack's. The learned potential is poor for open 4f shells, so it melted La in place of Pr, and only the DFT relaxation tells the two apart. There Pr is trivalent, with its 4f electrons held in the core, so their levels are left out of the gap. The blank's layer has as many cations as this one. What HSE06 adds to the blank is taken from a blank with eight. No cell was tested for whether bonds still join the silica to the hafnia.", "check_against_measurements": "At this dose the method failed its check. With La, Al and Y, mean shifts from the blank were 0.165 V off, where predicting no shift gives 0.166, though the three came out in the measured order. From the stack with no layer, which wasn't the check's zero, they were 0.05 V off. The measured values were interpolated or scaled from other doses, and the other elements and quantities are unchecked at this one. No measured shift was compared for Pr.", "limits": "There is no silicon channel, gate metal or fixed charge, and the layer was put at the interface by hand. The potentials have no explicit long-range electrostatics. PET-MAD's energies favour large dipoles more than r²SCAN's do, so it probably exaggerates differences between layers. The slab's free faces can set its gap. The melt's height is fixed by an assumed volume for each oxide, which the added thickness mostly repeats.", "note": "This is one small glass. Its step scatters from glass to glass by 0.6 to 1.2 V, depending on the layer, so only the mean of many is a prediction. A state's shares are as our DFT code divides it among the atoms, and another division would give other shares.", "caution": "Some of these results are doubtful; see the notes after them.", "zero_of_the_shifts": "The blank only adds HfO₂ to HfO₂, which should shift nothing, yet its vacuum step lies 0.21 ± 0.05 V from that of the stack with no layer, for an unknown cause. So the zero of these shifts is unsure by about that much, and those from the blank were mostly more negative than the measured ones.", "threshold_shift_of_all_cells_V": {"mean": -0.309, "standard_error": 0.072, "cells": 127, "mean_from_the_stack_with_no_layer": -0.095}, "r2SCAN": {"vacuum_step_hafnia_less_silica_eV": -2.736, "slab_gap_eV": 2.781, "highest_filled_state_shares": {"O": 0.95, "Si": 0.03, "Hf": 0.0, "Pr": 0.02}, "lowest_empty_state_shares": {"O": 0.39, "Si": 0.0, "Hf": 0.61, "Pr": 0.0}, "threshold_shift_V": 0.857, "largest_force_left_eV_per_angstrom": 0.119, "dopants": {"Pr": {"effective_coordination_number": 4.05, "oxygen_bond_angstrom": 2.327, "share_of_its_oxygens_on_Si": 0.75, "share_of_its_oxygens_on_Hf": 0.25}}, "Si_O_Si_bridges": 42, "oxygens_on_one_Si": 13, "O_O_bonds": 0}, "structure_from_the_learned_potentials": {"cell_angstrom": [10.5, 10.5, 28.0], "elements": "O Si Si O O Si Si O O Si O O O O O O Si Si O O O O O Si O O O O O Si O O Si Si Si O O O O O Si O Si O O Si O Si O O O O O O Si Si Si O Si O Si O O O O O Si Si Si O O O O O Hf O O O O O Hf O Hf O Hf O O O O Hf O O O O O Hf O Hf Hf O Hf O O Hf Hf O O O O Hf O O Hf O O Hf Hf O Hf Hf O Hf Hf O O O Hf O O O O Hf O Hf O O Hf Hf O O O O O O O O O Pr O Pr Pr O Pr O", "tags": "1000100101101101111100110000111110100111001011001001100111001011001001112222122121212212112222211222212112121122122112121111112121122112221111111111111111", "positions_angstrom": [[0.791, 3.811, 10.551], [0.858, 0.258, 6.518], [0.683, 7.931, 6.17], [0.767, 7.976, 7.8], [5.117, 0.938, 15.418], [5.648, 7.048, 6.425], [1.409, 3.101, 6.583], [4.712, 5.647, 12.518], [6.904, 7.275, 5.372], [3.222, 0.962, 11.5], [0.066, 8.858, 12.025], [8.52, 2.298, 8.046], [3.842, 1.92, 12.604], [4.181, 10.346, 10.809], [2.857, 6.079, 7.89], [2.031, 0.064, 12.259], [0.751, 5.267, 11.287], [5.885, 9.993, 15.458], [8.389, 8.077, 11.04], [1.87, 8.897, 10.164], [10.346, 3.455, 6.325], [1.143, 9.414, 5.636], [8.871, 0.179, 11.668], [9.398, 9.366, 10.961], [4.306, 6.373, 5.769], [8.108, 4.556, 6.824], [7.948, 8.412, 7.457], [8.141, 2.042, 5.572], [6.53, 10.434, 11.948], [7.684, 2.594, 9.426], [9.707, 5.856, 11.277], [1.742, 6.2, 10.324], [5.366, 6.541, 11.351], [8.178, 8.204, 5.836], [5.62, 9.599, 10.935], [1.36, 10.481, 8.041], [1.685, 6.778, 5.642], [2.452, 1.732, 10.315], [6.293, 9.324, 9.455], [1.335, 5.276, 12.777], [8.206, 0.493, 6.126], [6.148, 6.028, 7.573], [7.561, 1.297, 11.515], [6.993, 0.261, 7.221], [7.206, 2.191, 12.834], [1.696, 9.021, 11.784], [1.627, 2.932, 8.17], [8.802, 3.104, 6.649], [9.929, 9.517, 9.473], [5.395, 8.51, 7.154], [6.852, 3.969, 9.075], [8.604, 2.522, 10.746], [4.441, 6.464, 9.997], [9.749, 0.4, 6.64], [2.838, 5.842, 6.296], [2.008, 3.14, 9.714], [8.363, 6.468, 10.607], [6.915, 6.018, 11.173], [6.639, 9.308, 7.889], [1.596, 1.596, 5.95], [7.664, 6.098, 15.888], [2.412, 4.269, 6.01], [2.383, 8.167, 12.942], [6.668, 1.46, 10.023], [9.667, 7.594, 5.647], [8.064, 9.692, 5.131], [3.084, 5.767, 9.474], [0.899, 9.18, 8.891], [7.376, 5.182, 8.141], [8.383, 6.119, 9.026], [0.3, 1.064, 15.321], [3.261, 4.174, 9.712], [4.63, 6.502, 21.057], [4.3, 8.252, 22.868], [3.151, 10.002, 22.442], [7.108, 4.752, 22.822], [8.914, 2.608, 17.821], [9.553, 8.255, 22.865], [7.151, 10.005, 20.863], [0.535, 6.408, 17.305], [0.487, 1.252, 21.336], [7.476, 6.61, 14.416], [5.744, 4.751, 21.344], [0.991, 9.938, 17.239], [3.154, 3.002, 22.44], [1.856, 4.757, 22.818], [0.873, 3.101, 17.179], [7.157, 6.496, 20.861], [6.031, 3.053, 17.206], [7.399, 9.818, 18.778], [4.627, 3.002, 21.049], [4.626, 10.005, 21.058], [9.878, 6.506, 21.052], [1.855, 1.252, 22.808], [9.552, 4.757, 22.869], [2.232, 10.015, 18.815], [6.137, 9.939, 17.17], [8.407, 6.502, 22.445], [5.742, 1.254, 21.347], [9.55, 1.248, 22.864], [8.406, 3.003, 22.45], [8.94, 10.247, 17.614], [1.902, 3.006, 20.856], [2.203, 2.988, 18.744], [4.612, 4.665, 17.136], [7.157, 3.003, 20.864], [8.606, 4.802, 16.07], [9.878, 3.006, 21.06], [3.414, 1.244, 19.08], [10.316, 1.245, 17.194], [9.872, 10.002, 21.047], [7.111, 8.252, 22.814], [10.021, 4.556, 17.511], [1.902, 9.999, 20.855], [1.906, 6.502, 20.856], [7.265, 3.203, 18.76], [7.358, 6.543, 18.763], [4.296, 1.257, 22.868], [4.585, 8.266, 17.384], [3.154, 6.501, 22.443], [4.91, 8.68, 15.367], [4.792, 1.318, 17.507], [2.073, 6.477, 18.7], [5.996, 4.84, 19.192], [3.256, 8.213, 18.953], [8.56, 8.187, 19.103], [0.493, 4.756, 21.341], [6.291, 6.047, 16.898], [1.859, 8.254, 22.812], [3.568, 10.043, 17.204], [0.763, 8.258, 19.166], [8.405, 10.002, 22.444], [7.108, 1.256, 22.823], [10.06, 8.346, 17.411], [5.966, 8.176, 19.025], [4.298, 4.748, 22.863], [0.491, 8.256, 21.337], [5.74, 8.253, 21.344], [0.771, 4.704, 19.237], [6.316, 1.245, 19.103], [10.384, 8.553, 15.368], [3.248, 4.77, 18.749], [0.81, 1.247, 19.119], [4.365, 4.603, 15.213], [8.546, 4.927, 18.863], [7.304, 9.923, 14.795], [8.361, 7.229, 16.889], [1.728, 10.02, 14.906], [5.418, 8.14, 11.664], [5.435, 2.925, 13.768], [3.048, 6.138, 13.926], [3.531, 2.83, 17.144], [8.596, 8.486, 13.8], [3.515, 6.593, 17.01]]}, "structure_after_r2SCAN": {"cell_angstrom": [10.5, 10.5, 28.0], "elements": "O Si Si O O Si Si O O Si O O O O O O Si Si O O O O O Si O O O O O Si O O Si Si Si O O O O O Si O Si O O Si O Si O O O O O O Si Si Si O Si O Si O O O O O Si Si Si O O O O O Hf O O O O O Hf O Hf O Hf O O O O Hf O O O O O Hf O Hf Hf O Hf O O Hf Hf O O O O Hf O O Hf O O Hf Hf O Hf Hf O Hf Hf O O O Hf O O O O Hf O Hf O O Hf Hf O O O O O O O O O Pr O Pr Pr O Pr O", "tags": "1000100101101101111100110000111110100111001011001001100111001011001001112222122121212212112222211222212112121122122112121111112121122112221111111111111111", "positions_angstrom": [[1.052, 3.751, 10.671], [0.858, 0.258, 6.518], [0.683, 7.931, 6.17], [0.767, 7.976, 7.8], [4.326, 1.024, 15.301], [5.648, 7.048, 6.425], [1.409, 3.101, 6.583], [4.802, 5.412, 12.387], [6.904, 7.275, 5.372], [3.261, 0.938, 11.407], [0.122, 8.953, 12.094], [8.52, 2.298, 8.046], [3.919, 1.937, 12.422], [4.149, 10.163, 10.876], [2.857, 6.079, 7.89], [1.96, 0.184, 12.125], [0.952, 5.25, 11.331], [5.06, 10.067, 15.327], [8.489, 8.033, 11.048], [1.881, 8.847, 10.133], [10.346, 3.455, 6.325], [1.143, 9.414, 5.636], [8.846, 0.165, 11.743], [9.443, 9.373, 11.025], [4.306, 6.373, 5.769], [8.108, 4.556, 6.824], [7.948, 8.412, 7.457], [8.141, 2.042, 5.572], [6.553, 10.276, 11.9], [7.681, 2.584, 9.424], [9.895, 5.815, 11.178], [1.96, 6.147, 10.362], [5.508, 6.361, 11.299], [8.178, 8.204, 5.836], [5.6, 9.47, 10.904], [1.36, 10.481, 8.041], [1.685, 6.778, 5.642], [2.651, 1.654, 10.113], [6.285, 9.246, 9.453], [1.463, 5.377, 12.833], [8.206, 0.493, 6.126], [6.148, 6.028, 7.573], [7.548, 1.307, 11.514], [6.993, 0.261, 7.221], [7.059, 2.114, 12.816], [1.742, 9.097, 11.726], [1.627, 2.932, 8.17], [8.802, 3.104, 6.649], [9.959, 9.55, 9.536], [5.395, 8.51, 7.154], [6.852, 3.969, 9.075], [8.588, 2.528, 10.762], [4.627, 6.389, 9.924], [9.749, 0.4, 6.64], [2.838, 5.842, 6.296], [2.157, 3.105, 9.666], [8.521, 6.414, 10.596], [7.097, 5.949, 11.244], [6.639, 9.308, 7.889], [1.596, 1.596, 5.95], [6.782, 6.265, 15.726], [2.412, 4.269, 6.01], [2.443, 8.304, 12.879], [6.687, 1.415, 10.019], [9.667, 7.594, 5.647], [8.064, 9.692, 5.131], [3.228, 5.716, 9.428], [0.899, 9.18, 8.891], [7.376, 5.182, 8.141], [8.407, 6.105, 9.016], [-0.707, 1.22, 15.049], [3.427, 4.118, 9.596], [3.823, 6.578, 20.85], [3.493, 8.328, 22.661], [2.345, 10.078, 22.235], [6.302, 4.828, 22.615], [8.098, 2.715, 17.559], [8.746, 8.331, 22.658], [6.345, 10.082, 20.655], [-0.303, 6.512, 17.089], [-0.319, 1.328, 21.129], [6.413, 6.801, 14.298], [4.938, 4.827, 21.136], [0.212, 10.027, 16.91], [2.348, 3.078, 22.233], [1.05, 4.834, 22.611], [0.057, 3.19, 16.951], [6.351, 6.572, 20.653], [5.256, 3.102, 17.047], [6.606, 9.898, 18.588], [3.821, 3.078, 20.842], [3.819, 10.081, 20.85], [9.072, 6.582, 20.845], [1.048, 1.328, 22.601], [8.745, 4.834, 22.662], [1.39, 10.084, 18.576], [5.34, 9.968, 17.016], [7.601, 6.578, 22.238], [4.936, 1.33, 21.14], [8.743, 1.324, 22.657], [7.599, 3.079, 22.243], [8.147, 10.343, 17.442], [1.095, 3.082, 20.649], [1.363, 3.071, 18.531], [3.857, 4.723, 17.043], [6.351, 3.079, 20.657], [7.73, 4.959, 15.83], [9.071, 3.082, 20.853], [2.564, 1.332, 18.89], [9.482, 1.342, 16.934], [9.065, 10.078, 20.84], [6.304, 8.328, 22.607], [9.196, 4.653, 17.249], [1.095, 10.075, 20.648], [1.1, 6.578, 20.648], [6.486, 3.271, 18.564], [6.583, 6.647, 18.583], [3.49, 1.333, 22.661], [3.793, 8.313, 17.248], [2.347, 6.577, 22.236], [4.134, 8.713, 15.224], [3.969, 1.4, 17.332], [1.247, 6.551, 18.468], [5.183, 4.897, 18.991], [2.426, 8.253, 18.763], [7.768, 8.275, 18.924], [-0.314, 4.832, 21.134], [5.46, 6.215, 16.798], [1.052, 8.33, 22.605], [2.817, 10.099, 17.092], [-0.057, 8.385, 18.934], [7.599, 10.078, 22.237], [6.302, 1.332, 22.616], [9.23, 8.46, 17.144], [5.162, 8.255, 18.889], [3.492, 4.824, 22.656], [-0.315, 8.332, 21.13], [4.934, 8.33, 21.137], [-0.082, 4.781, 19.014], [5.507, 1.313, 18.927], [9.381, 8.653, 15.09], [2.406, 4.859, 18.606], [-0.022, 1.31, 18.9], [3.966, 4.601, 15.119], [7.737, 5.01, 18.628], [6.467, 10.04, 14.66], [7.527, 7.355, 16.715], [0.581, 10.086, 14.454], [5.536, 7.987, 11.697], [5.272, 3.091, 13.664], [3.248, 6.386, 13.815], [2.735, 2.944, 16.989], [7.551, 8.607, 13.432], [2.73, 6.629, 16.794]]}, "notes_on_the_results": {"known_limit": "Where our DFT code holds a lanthanide's 4f shell in the core, it uses pslibrary's PAW files with an added f projector. That projector was set by agreement with VASP, so a repeat in VASP isn't wholly independent. "}, "run_times": ["melt and quench of 2 cells with the learned potential PET-MAD, 64 runs (154 atoms): 2,975 to 7,373 s each on 4 vCPUs (AMD EPYC, Intel Xeon).", "r²SCAN relaxation in our DFT code, 128 runs (154 atoms): 126 to 710 s each on 16 vCPUs (AMD EPYC, Intel Xeon).", "HSE06 single point in our DFT code, 4 runs (154 atoms): 412 to 942 s each on 16 vCPUs (AMD EPYC, Intel Xeon)."]}